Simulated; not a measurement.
{"material": "amorphous C₆₄B₁₈Si₁₈ at 2.051 g/cm³", "family": "covalent amorphous films", "design": {"base": "C", "second": "Si", "second_percent": 18, "third": "B", "third_percent": 18, "fourth": null, "fourth_percent": 0, "packing": 72}, "nominal_atomic_percent": {"B": 18.0, "C": 64.0, "Si": 18.0}, "method": "One cell of this glass, which learned potentials quenched from the melt and DFT then relaxed. One cell's values scatter about the glass's. Springs hindered gas molecules from forming while it was hot, and where there is Si they also hinder any O from bonding to C or H. The density is an input. So fast a quench leaves far more dangling bonds than a real film has, and the composition may really crystallise or unmix. VASP then calculated the cells in r²SCAN+rVV10 at one k-point, without spin. A learned potential proposes how the ions follow a strain or a field, and directions in which it slides are pinned. That can leave one cell's modulus a fifth too high. The moduli are Voigt's averages, an upper bound. Neighbours are counted within 0.4 Å of the sum of their covalent radii but not across four-membered rings, and their means are over the atoms other than hydrogen. The mean bond length averages each kind of bond's median, and leaves out bonds to hydrogen. The formation energy is from the elements' crystals and molecules, with no correction. The electrons' responses are plain r²SCAN's. The spectrum is of independent electrons on a finer mesh, with the empty bands raised by HSE06's shift. The index is at 633 nm, from ε∞ in a finite field, with that spectrum's dispersion.", "check_against_measurements": {"summary": "Against measurements on deposited films, at their measured densities, this method's mean error, and its root-mean-square error in a change, were: Young's modulus 15% high and 31% (9 cases, and 4 with no value); index 31% high and 76% (10 cases, and 7 with no value); dielectric constant κ 4% low and 23% (13 cases, and 1 with no value). Over amorphous materials of all sorts, they were 1% high and 2% for 50 bond lengths, and 1% high and 13% for 53 coordination numbers. The index did no better than predicting no change. No formation energy or thermal conductivity was compared.", "properties": {"Young's modulus": {"bar": "missed, with an error in a change of 31%, against a bar of 22% and 143% for predicting no change", "least_change_taken_as_resolved": "37%"}, "dielectric constant κ": {"bar": "missed, with an error in a change of 23%, against a bar of 15% and 40% for predicting no change", "least_change_taken_as_resolved": "27%"}, "mean bond length": {"bar": "missed, with an error in a change of 2.7% among films, against a bar of 2% and 22% for predicting no change", "least_change_taken_as_resolved": "4%"}, "mean coordination number": {"bar": "missed, with an error in a change of 13% (15% among films), against a bar of 10% and 69% for predicting no change", "least_change_taken_as_resolved": "17%"}}, "failed": {"refractive index": "an error in a change of 76%, against a bar of 3.5% and 18% for predicting no change"}}, "atoms_in_the_cell": {"B": 18, "C": 64, "Si": 18}, "density_g_per_cm3": 2.051, "youngs_modulus_gpa": 171.462, "mean_coordination": 3.26, "mean_bond_length_angstrom": 1.694, "formation_energy_ev_per_atom": 0.509, "pressure_gpa": -7.889, "bulk_modulus_gpa": 96.51, "shear_modulus_gpa": 71.211, "hse06_gap_between_levels_at_gamma_ev": 0.525, "failures": ["It gave no response to a field. Its gap in r²SCAN is under 0.25 eV, which is too narrow for a finite field."], "structure_from_the_learned_potential": {"cubic_cell_side_angstrom": 10.595, "positions_angstrom": {"B": [[1.935, 5.46, 6.031], [4.41, 5.39, 10.334], [0.926, 3.591, 6.883], [3.628, 2.871, 10.046], [4.924, 6.911, 7.788], [0.756, 3.611, 9.928], [2.801, 9.067, 3.799], [10.122, 9.271, 6.095], [8.512, 4.409, 3.563], [1.487, 7.03, 3.13], [6.029, 8.513, 2.483], [1.699, 0.08, 2.363], [9.505, 2.919, 5.78], [3.519, 5.79, 1.58], [3.395, 0.442, 5.947], [7.503, 10.266, 5.826], [6.981, 5.746, 6.333], [10.404, 10.133, 7.673]], "C": [[8.941, 1.044, 4.07], [0.403, 7.444, 4.241], [6.726, 9.741, 2.189], [4.707, 5.448, 7.225], [7.676, 9.37, 10.452], [5.379, 7.207, 2.585], [1.952, 2.666, 6.097], [8.501, 3.969, 5.226], [4.31, 7.781, 8.984], [9.432, 4.08, 8.259], [8.987, 6.542, 5.459], [2.816, 10.564, 3.443], [10.064, 3.073, 7.277], [1.814, 1.771, 4.941], [1.52, 5.067, 7.363], [7.558, 0.916, 4.697], [9.886, 4.045, 9.679], [10.346, 5.406, 2.113], [2.593, 5.321, 4.757], [3.107, 2.701, 6.923], [4.977, 6.764, 9.83], [8.438, 5.262, 6.095], [6.421, 8.666, 9.999], [3.94, 7.015, 2.483], [2.056, 5.514, 1.093], [5.937, 9.196, 7.676], [1.073, 5.96, 2.014], [7.844, 9.796, 1.192], [8.852, 5.217, 7.645], [3.093, 0.745, 8.527], [1.252, 2.25, 9.338], [1.859, 4.767, 10.359], [9.641, 5.501, 3.346], [7.718, 4.157, 2.127], [1.963, 9.081, 5.169], [9.202, 10.229, 1.722], [5.239, 9.086, 9.06], [8.253, 7.737, 5.895], [2.656, 9.499, 0.092], [1.676, 9.908, 0.98], [0.601, 1.459, 4.27], [6.215, 7.337, 10.284], [8.399, 6.189, 10.529], [7.001, 7.26, 6.443], [7.166, 6.469, 0.356], [9.912, 6.508, 4.359], [9.883, 1.776, 4.779], [3.281, 4.435, 9.705], [8.601, 9.103, 5.783], [0.633, 8.498, 5.19], [5.606, 3.806, 5.432], [3.536, 4.535, 4.535], [0.454, 0.653, 3.084], [9.613, 0.373, 2.887], [4.566, 3.616, 4.528], [6.438, 10.305, 7.01], [2.552, 9.795, 6.196], [4.763, 4.894, 1.184], [3.029, 1.006, 4.469], [3.815, 1.387, 7.174], [5.673, 4.95, 6.351], [2.877, 7.729, 3.062], [6.02, 7.839, 7.187], [2.581, 1.873, 9.386]], "Si": [[1.866, 9.962, 7.885], [4.342, 3.078, 1.356], [4.194, 10.473, 9.863], [6.737, 2.538, 1.633], [9.283, 9.085, 9.269], [2.481, 8.15, 9.306], [0.029, 1.464, 8.136], [6.419, 0.723, 3.16], [3.312, 4.362, 7.84], [10.501, 9.523, 0.618], [9.318, 6.636, 8.925], [1.087, 6.067, 9.035], [9.177, 4.746, 0.761], [7.038, 2.582, 5.641], [4.379, 2.002, 3.488], [5.568, 1.882, 10.08], [6.324, 5.656, 1.82], [5.8, 1.439, 7.481]]}}, "structure_relaxed_by_dft": {"cubic_cell_side_angstrom": 10.595, "positions_angstrom": {"B": [[1.883, 5.383, 5.988], [4.417, 5.372, 10.312], [0.921, 3.623, 6.849], [3.484, 2.895, 10.084], [4.926, 6.912, 7.758], [0.737, 3.581, 9.935], [2.816, 9.05, 3.8], [10.118, 9.281, 6.127], [8.534, 4.401, 3.602], [1.525, 6.998, 3.181], [6.038, 8.503, 2.509], [1.674, 0.103, 2.363], [9.488, 2.944, 5.792], [3.543, 5.773, 1.567], [3.397, 0.462, 5.937], [7.498, 10.297, 5.833], [6.927, 5.773, 6.265], [10.4, 10.142, 7.662]], "C": [[8.937, 1.058, 4.082], [0.408, 7.446, 4.252], [6.733, 9.735, 2.235], [4.691, 5.462, 7.166], [7.651, 9.391, 10.45], [5.375, 7.191, 2.611], [1.956, 2.696, 6.084], [8.496, 4.008, 5.232], [4.318, 7.782, 8.966], [9.434, 4.104, 8.27], [8.99, 6.56, 5.459], [2.774, 10.54, 3.457], [10.066, 3.099, 7.265], [1.799, 1.799, 4.921], [1.509, 5.098, 7.359], [7.559, 0.921, 4.723], [9.866, 4.03, 9.711], [10.392, 5.359, 2.164], [2.573, 5.224, 4.733], [3.098, 2.706, 6.907], [4.985, 6.744, 9.81], [8.41, 5.292, 6.118], [6.415, 8.663, 10.009], [3.959, 6.967, 2.506], [2.073, 5.499, 1.088], [5.938, 9.215, 7.666], [1.123, 5.916, 2.056], [7.834, 9.801, 1.214], [8.868, 5.242, 7.668], [3.117, 0.743, 8.539], [1.213, 2.224, 9.322], [1.831, 4.747, 10.359], [9.696, 5.444, 3.395], [7.752, 4.164, 2.16], [1.919, 9.128, 5.147], [9.184, 10.253, 1.719], [5.257, 9.074, 9.051], [8.249, 7.768, 5.873], [2.634, 9.487, 0.085], [1.674, 9.887, 0.994], [0.594, 1.502, 4.266], [6.218, 7.332, 10.298], [8.431, 6.248, 10.59], [6.979, 7.289, 6.392], [7.173, 6.503, 0.404], [9.93, 6.487, 4.403], [9.873, 1.817, 4.78], [3.285, 4.427, 9.667], [8.601, 9.137, 5.795], [0.6, 8.503, 5.199], [5.585, 3.793, 5.364], [3.534, 4.487, 4.426], [0.444, 0.688, 3.073], [9.605, 0.4, 2.89], [4.577, 3.576, 4.424], [6.458, 10.341, 7.045], [2.527, 9.82, 6.169], [4.801, 4.858, 1.151], [3.008, 1.018, 4.466], [3.845, 1.397, 7.165], [5.634, 4.965, 6.25], [2.905, 7.699, 3.131], [5.995, 7.87, 7.146], [2.543, 1.864, 9.367]], "Si": [[1.871, 9.949, 7.896], [4.417, 3.035, 1.286], [4.203, 10.452, 9.871], [6.83, 2.521, 1.635], [9.273, 9.106, 9.268], [2.485, 8.129, 9.291], [10.591, 1.467, 8.12], [6.428, 0.729, 3.189], [3.285, 4.392, 7.794], [10.48, 9.485, 0.651], [9.292, 6.659, 8.957], [1.062, 6.074, 9.038], [9.183, 4.776, 0.795], [7.026, 2.6, 5.669], [4.389, 1.934, 3.454], [5.742, 1.738, 10.15], [6.343, 5.637, 1.824], [5.817, 1.475, 7.512]]}}, "run_times": ["melt and quenches on learned NEPs in LAMMPS, and an anneal on PET-MAD-S 1.6, 6 runs (100 atoms): 2,706 to 5,186 s each on 4 vCPUs (AMD EPYC, Intel Xeon).", "r²SCAN+rVV10 relaxation in VASP, 5 runs (100 atoms): 382 to 1,026 s each on 16 vCPUs (AMD EPYC).", "r²SCAN response to a field in VASP, with no result, 2 runs: 48 to 3,192 s each on 16 vCPUs (AMD EPYC).", "r²SCAN+rVV10 elastic constants in VASP, 5 runs (100 atoms): 574 to 1,382 s each on 16 vCPUs (AMD EPYC, Intel Xeon).", "HSE06 levels in VASP, 3 runs (100 atoms): 76 to 89 s each on 16 vCPUs (AMD EPYC).", "r²SCAN optical spectrum in VASP, 3 runs (100 atoms): 255 to 426 s each on 16 vCPUs (AMD EPYC).", "r²SCAN response to a field in VASP (100 atoms): 1,974 s on 16 vCPUs (AMD EPYC).", "a step, with no result: 3,639 s on 16 vCPUs (AMD EPYC).", "r²SCAN+rVV10 force constants in VASP (100 atoms): 556 s on 16 vCPUs (AMD EPYC)."]}